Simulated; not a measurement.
{"formula": "KPrSiSe4", "space_group": "P2_1", "property": "orbital make-up of the electronic states", "method": {"name": "r²SCAN+rVV10, with Löwdin's projections of the states", "program": "our DFT code", "known_error": "In our tests on 61 crystals, our DFT code and VASP agreed within 0.05 eV on a centre and 1 point on a share nine times in ten, but another choice of orbitals often changes a share by 10 to 60% of itself, and typically moves a centre by 0.1 eV, or by 0.3 for an early metal's d and 0.7 for a metal's p."}, "notes": ["Our DFT code projects the states on free atoms' orbitals, made orthogonal by Löwdin's method, and our own script averages over energy, so counts and shares are approximate.", "A shell's centre is the mean energy of the middle 80% of its filled states, over all its element's atoms, and its marks are the means around their 10% and 90% points. Its count includes its share of the bonds, so a formally empty shell has one too.", "Energies are from the valence-band top, and states are counted down to −17 eV. A shell may have gaps between its marks, so its centre is a mean and needn't be a level. Weight in a distant band can pull a mark far out, and the centre too.", "The shares of the highest filled and the lowest empty state are means over any states that are degenerate with them. Those within 0.3 eV can differ, since a flatter band nearby can outweigh that state.", "The rest of the states lies in shells that aren't named, such as most elements' outer s, or in no orbital, as between the atoms. Most metals' empty p shells aren't projected on, so their neighbours' counts and shares take in part of that weight.", "The d shell of Pr is wide enough to take in part of the neighbours' states, so its weight in the filled states can be too high.", "These states are calculated without spin–orbit coupling, which would split Se 4p.", "The remaining notes are on the crystal's structure and ground state.", "Pr is calculated as trivalent, with its 4f electrons held in the core, so their moment and levels are left out. Its PAW file is pslibrary's, regenerated with an added f projector that was set by agreement with VASP.", "The gap in r²SCAN+rVV10 is usually too narrow, but the 4f levels that are left out, above all Pr's and Tb's, can really lie inside a wide gap, and make the real one narrower still."], "values": {"filled_shells": {"K 3p": {"electrons_per_atom": 6.0, "centre_eV": -13.22, "lower_mark_eV": -13.4, "upper_mark_eV": -13.0}, "Pr 5d": {"electrons_per_atom": 1.8, "centre_eV": null, "lower_mark_eV": null, "upper_mark_eV": -0.7}, "Si 3p": {"electrons_per_atom": 2.3, "centre_eV": null, "lower_mark_eV": null, "upper_mark_eV": -2.7}, "Se 4p": {"electrons_per_atom": 4.7, "centre_eV": -1.81, "lower_mark_eV": -4.3, "upper_mark_eV": -0.4}}, "shares_within_0.3_eV_of_the_valence_band_top_percent": {"Se 4p": 94, "Pr 5d": 3, "the rest": 3}, "shares_within_0.3_eV_of_the_conduction_band_bottom_percent": {"Pr 5d": 65, "Se 4p": 13, "Si 3p": 2, "the rest": 20}, "shares_of_the_highest_filled_state_percent": {"Se 4p": 93, "Pr 5d": 4, "the rest": 3}, "shares_of_the_lowest_empty_state_percent": {"Pr 5d": 67, "Se 4p": 13, "Si 3p": 2, "the rest": 18}}, "structure": {"cell": {"a": 6.778, "b": 6.969, "c": 8.874, "beta": 107.9}, "sites": [["K", "2a", 0.2337, 0, 0.4348], ["Pr", "2a", 0.2706, 0.009, 0.9478], ["Si", "2a", 0.2851, 0.4796, 0.1865], ["Se", "2a", 0.0895, 0.478, 0.3492], ["Se", "2a", 0.093, 0.4382, 0.9287], ["Se", "2a", 0.4751, 0.7402, 0.7631], ["Se", "2a", 0.4856, 0.7476, 0.2229]], "relaxed_in": "r²SCAN+rVV10", "starting_structure": "a calculated one from the Materials Project"}, "ground_state": {"method": "r²SCAN+rVV10", "program": "our DFT code", "energy_above_hull_meV_per_atom": 0, "magnetic_order_without_4f_moments": "none"}, "notes_on_the_results": {"notes": ["Part of Pr 5d lies far down, among the s bands, which pull its lower mark down to −10.2 eV, and can pull its centre too, which comes out at −2.57 eV, so neither is given as a value.", "Part of Si 3p lies far down, among the s bands, which pull its lower mark down to −12.2 eV, and can pull its centre too, which comes out at −5.74 eV, so neither is given as a value.", "The highest energy at which K 3p holds most of the states is −13.00 eV, and the next band begins 0.65 eV above that."]}, "run_times": {"this_property": ["Our DFT code, r²SCAN+rVV10 single point with density of states (14 atoms, 48 k-points, 504-point k-mesh for the density of states): 87 s on 16 vCPUs (AMD EPYC)."]}}